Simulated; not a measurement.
{"formula": "HfZrNiSi2", "space_group": "C2/m", "property": "plasma frequency and Fermi velocity", "method": {"name": "r²SCAN", "program": "The DFT code and BoltzTraP2 26.3.1", "known_error": "In our tests on 28 metals, its plasma frequencies missed the measured ones by 13% in the median and were mostly too high, most of all in the magnets Fe and FeSn, at 1.7 and 2.6 times the measured."}, "notes": ["BoltzTraP2 interpolated the bands from 404 irreducible k-points. The sums over the Fermi surface are at 300 K, without spin–orbit coupling. The plasma frequency is Drude's, unscreened. All electrons are taken to have one mean free path λ, which isn't calculated. Correlations that make electrons heavier are left out."], "structure": {"cell": {"a": 9.775, "b": 3.865, "c": 9.424, "beta": 117.89}, "sites": [["Hf", "4i", 0.0015, 0, 0.1746], ["Zr", "4i", 0.1901, 0, 0.6029], ["Ni", "4i", 0.2797, 0, 0.1416], ["Si", "4i", 0.3564, 0, 0.9348], ["Si", "4i", 0.4838, 0, 0.6201]], "relaxed_in": "r²SCAN", "starting_structure": "a calculated one from the Open Quantum Materials Database"}, "values": {"plasma_frequency_eV": 2.78, "rms_fermi_velocity_1e5_m_per_s": 2.7, "resistivity_times_mean_free_path_1e-16_ohm_m2": 19.9, "lowest_plasma_frequency_eV": 2.54, "highest_plasma_frequency_eV": 3.14, "resistivity_times_mean_free_path_along_best_axis_1e-16_ohm_m2": 17.4, "resistivity_times_mean_free_path_along_worst_axis_1e-16_ohm_m2": 23.1}, "ground_state": {"method": "r²SCAN", "program": "dft", "energy_above_hull_meV_per_atom": 6, "magnetic_order": "none"}, "notes_on_the_results": {"notes": ["The plasma frequency is 3.14 eV at 8° from [10−1], 2.63 along b and 2.54 at 10° from [101], with a root mean square of 2.78. On their own k-mesh, these sums have 0.64 states per eV and atom at the Fermi level.", "The resistivity times λ is 17.4 × 10⁻¹⁶ Ω m² at 2° from [10−1], 20.0 along b and 23.1 along [101], with a harmonic mean of 19.9."]}, "run_times": {"this_property": ["r²SCAN single point with band energies, 3 runs (10 atoms, 300 k-points): from 13 s (bands at 134 k-points) to 20 s (bands at 320 k-points) on 16 vCPUs (AMD EPYC), summing to 52 s.", "BoltzTraP2, band interpolation and Boltzmann transport, 2 runs (10 atoms, 5 bands): 2 s (134 irreducible k-points) and 3 s (404 irreducible k-points) on 4 vCPUs (AMD EPYC).", "Together these used 14 vCPU-minutes."]}}